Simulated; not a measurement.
{"formula": "TlSr2AtO6", "space_group": "R3", "property": "relaxed structure and formation energy", "method": {"name": "r²SCAN", "program": "our DFT code", "known_error": "On oxides and halides in our tests, it missed measured formation enthalpies by 0.07 eV per atom and volumes by 1% on average."}, "notes": ["A learned potential took the relaxation's first steps, and DFT finished it. No distortion of lower symmetry was looked for, except any that an order of spins or orbitals brings, so the crystal may be unstable against one.", "The values with spin–orbit coupling rest on a further run, with no atom moved. All the others leave it out. In our tests on six compounds, our DFT code and VASP differed by 0.01 eV per atom on average in the coupling's effect on the formation energy.", "The hull is built from a list of measured and predicted phases of these elements, in the same method. Most of those were relaxed by a learned potential and then loosely by DFT, which in a few left the potential's cell as it was.", "A label such as Sr1 counts that element's sites, in the structure's order.", "Our list of phases has no other structure of this formula, so none was compared.", "Nearly all the compounds of At from which the hull is built are copies of like elements' compounds, so a missing competing phase is likelier than usual.", "Spin–orbit coupling, left out unless a result names it, is strong in At. In our r²SCAN tests it raised four astatides' formation energies by 0.2 eV per At atom, lowered KAtF₄'s by as much, and narrowed the astatides' gaps by up to 0.9 eV.", "Astatine has no stable isotope, so this crystal is radioactive.", "The gap in r²SCAN is typically 20 to 30% too narrow, by our tests.", "With spin–orbit coupling a gap in r²SCAN is usually too narrow, so it needn't be nearer the real one than the gap without."], "values": {"formation_energy_eV_per_atom": -1.662, "energy_above_hull_meV_per_atom": 0, "band_gap_eV": 1.18, "gap_is_direct": false, "least_direct_gap_eV": 1.9, "density_g_per_cm3": 7.33, "volume_Å3_per_atom": 15.52, "magnetic_order": "none", "formation_energy_with_spin_orbit_eV_per_atom": -1.586, "band_gap_with_spin_orbit_eV": 0.94, "least_direct_gap_with_spin_orbit_eV": 1.68, "dimensions_of_bonding": 3, "is_polar": true, "nearest_neighbours_Å": {"At–O": 2.14, "Tl–O": 2.24, "Sr–O": 2.49}, "neighbours": {"Tl": "6 O (3 at 2.24 and 3 at 2.30 Å) [TlO₆ octahedron, angles 85 to 99°]", "Sr1": "9 O (3 at 2.49, 3 at 2.71 and 3 at 3.44 Å) [3 more O at 3.60 Å]", "Sr2": "9 O (3 at 2.50, 3 at 2.69 and 3 at 3.44 Å) [3 more O at 3.59 Å]", "At": "6 O (3 at 2.14 and 3 at 2.16 Å)", "O1": "1 At at 2.14 Å, 1 Tl at 2.30 Å and 3 Sr (1 at 2.50, 1 at 2.71 and 1 at 3.44 Å)", "O2": "1 At at 2.16 Å, 1 Tl at 2.24 Å and 3 Sr (1 at 2.49, 1 at 2.69 and 1 at 3.44 Å)"}, "shortest_distances_of_other_pairs_Å": {"Sr–At": 3.43, "Tl–Sr": 3.46}, "lowest_mixture_of_other_formulas": [{"formula": "Sr3AtO6", "space_group": "R-3", "share_of_atoms": 0.421, "formation_energy_eV_per_atom": -2.114, "structure_is_by_analogy": true}, {"formula": "Tl2SrO4", "space_group": "Pnma", "share_of_atoms": 0.332, "formation_energy_eV_per_atom": -1.486, "structure_is_from": "the Materials Project"}, {"formula": "SrAt2O6", "space_group": "P-1", "share_of_atoms": 0.237, "formation_energy_eV_per_atom": -1.115, "structure_is_by_analogy": true}, {"formula": "TlAt", "space_group": "Fm-3m", "share_of_atoms": 0.011, "formation_energy_eV_per_atom": -0.617, "structure_is_by_analogy": true}], "energy_above_that_mixture_meV_per_atom": -9}, "structure": {"cell": {"a": 6.036, "c": 14.757}, "sites": [["Tl", "3a", 0, 0, 0], ["Sr", "3a", 0, 0, 0.2342], ["Sr", "3a", 0, 0, 0.7356], ["At", "3a", 0, 0, 0.5031], ["O", "9b", 0.0048, 0.4111, 0.7637], ["O", "9b", 0.027, 0.6065, 0.2606]], "relaxed_in": "r²SCAN", "before_relaxation": {"source": "a guess, made by putting other elements into another crystal's structure, with its cell estimated from like compounds, by learned potentials and a fit to DFT's volumes", "space_group": "R3", "cell": {"a": 5.97, "c": 14.894}, "sites": [["Tl", "3a", 0, 0, 0], ["Sr", "3a", 0, 0, 0.2404], ["Sr", "3a", 0, 0, 0.734], ["At", "3a", 0, 0, 0.5033], ["O", "9b", 0.0018, 0.4107, 0.7635], ["O", "9b", 0.0243, 0.6046, 0.2615]]}}, "notes_on_the_results": {"notes": ["Through its 6 O, Tl shares faces with 2 Sr, edges with 6 Sr, and corners with 6 At. Through its 9 O, each Sr shares faces with 1 Tl and 1 At, edges with 3 Tl, 6 Sr and 3 At, and corners with 6 Sr. Through its 6 O, At shares faces with 2 Sr, edges with 6 Sr, and corners with 6 Tl.", "The formation energy is relative to hcp Tl, fcc Sr (ferromagnetic in r²SCAN, unlike the real metal; the moments lower that metal by about 8 meV per Sr atom), solid At₂ (a calculated form, as the solid has never been made) and O₂ molecules.", "The relaxed crystal is itself among the listed phases, one built by analogy with a form of TlSr₂IO₆.", "No moments survive from a start with parallel spins.", "The band gap is indirect, from the zone-boundary point k = (0, 0.5, 1) to the zone-boundary point k = (0.5, 0, 0.5). The least direct gap lies at the zone-boundary point k = (0.5, 0, 0.5). Here k is in the reciprocal axes of the conventional cell."]}, "run_times": {"relaxation_and_ground_state": ["The learned potential PET-MAD, first guess at the structure, which DFT may not use (10 atoms): 18 s on 4 vCPUs (AMD EPYC).", "Our DFT code, r²SCAN single point, 3 runs (10 atoms): from 8 s (50 k-points) to 18 s (4×4×4 k-mesh, spin-polarised) on 4 vCPUs, summing to 39 s.", "Our DFT code, r²SCAN relaxation (10 atoms, 4×4×4 k-mesh, 8 steps): 38 s on 4 vCPUs (AMD EPYC).", "Our DFT code, r²SCAN single point with band energies, 3 runs (10 atoms, 4×4×4 k-mesh): from 6 s (bands at 15 k-points) to 35 s (bands at 80 k-points) on 4 vCPUs, summing to 61 s.", "Our DFT code, r²SCAN+SOC single point with band energies (10 atoms, 50 k-points, bands at 9 k-points): 27 s on 4 vCPUs (AMD EPYC).", "Our DFT code, r²SCAN+SOC single point with band energies (10 atoms, 50 k-points, with a search for the band edges over many further k-points): 59 s on 16 vCPUs (AMD EPYC).", "Together these used 28 vCPU-minutes."]}}